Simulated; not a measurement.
{"formula": "Cs3Na(O2)4", "space_group": "I-42m", "property": "magnetic ground state among collinear orders", "method": {"name": "r²SCAN", "program": "dft", "known_error": "On insulators without a U in our tests, it told rightly whether a magnet has a net moment or is an antiferromagnet in 124 of 135, missed measured ordered moments by 0.4 μB on average, and gave an order to 9 of 22 that really have none. Its competing phases and elements may have used any of our builds. Put on one zero, their energies agreed within 0.13 meV per atom in nine of ten, but about one magnetic run in fifty ended in another state."}, "notes": ["The moments are spins alone, and a site's is that within a sphere whose radius is about 0.4 of its atom's shortest bond.", "A label such as O1 counts that element's sites, in the structure's order.", "Where the moments lie on non-metals, the gap in r²SCAN can be far narrower than a hybrid functional's."], "caution": "Some of these results are doubtful; see the notes after them.", "values": {"magnetic_order": "antiferromagnetic", "kind_of_order_is_decided_in_this_method": true, "net_moment_μB_per_formula_unit": 0.0, "site_moments_μB": {"O1": [0.3, -0.3], "O2": [0.33, -0.33]}, "list_of_orders": [{"order": "the ground state's order (spins opposed in all of the O1–O1 pairs at 3.33 Å and all of the O1–O2 pairs at 3.43 Å)", "energy_meV_per_magnetic_atom": -2.0}, {"order": "spins opposed in all of the O1–O1 pairs at 3.33 Å and half of the O1–O2 pairs at 3.43 Å", "energy_meV_per_magnetic_atom": -1.7}, {"order": "spins opposed in all of the O1–O1 pairs at 3.33 Å and none of the O1–O2 pairs at 3.43 Å", "energy_meV_per_magnetic_atom": -1.5}, {"order": "parallel spins", "energy_meV_per_magnetic_atom": 0}]}, "structure": {"cell": {"a": 7.87, "c": 8.294}, "sites": [["Cs", "2a", 0, 0, 0], ["Cs", "4d", 0, 0.5, 0.25], ["Na", "2b", 0, 0, 0.5], ["O", "8i", 0.1497, 0.1497, 0.308], ["O", "8i", 0.2302, 0.2302, 0.4271]], "relaxed_in": "r²SCAN", "starting_structure": "a calculated one from the Alexandria database"}, "ground_state": {"method": "r²SCAN", "program": "dft", "energy_above_hull_meV_per_atom": 44}, "notes_on_the_results": {"notes": ["By their coarse meshes of k-points, the list's energies can be several meV off.", "Spins are parallel out to 1.33 Å, and opposed in all of the O1–O1 pairs at 3.33 Å and in all of the O1–O2 pairs at 3.43 Å.", "This is the lowest state found from 12 collinear starts. The list's distances and energies, per O, are from rougher runs with fewer k-points, on the structure relaxed from parallel spins. With the full k-points, and relaxed only where that promised a gain, this state lies 2.0 meV per O below parallel spins. Relaxing this order promised next to no gain, so its structure is the one to which the parallel start relaxed. The list leaves out further states, from −1.0 up."]}}